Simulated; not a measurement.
{"formula": "Y3Fe7B2", "space_group": "R-3m", "property": "plasma frequency and Fermi velocity", "method": {"name": "r²SCAN", "program": "The DFT code and BoltzTraP2 26.3.1", "known_error": "In our tests on 28 metals, its plasma frequencies missed the measured ones by 13% in the median and were mostly too high, most of all in the magnets Fe and FeSn, at 1.7 and 2.6 times the measured."}, "notes": ["BoltzTraP2 interpolated the bands from 198 irreducible k-points. The sums over the Fermi surface are at 300 K, without spin–orbit coupling. The plasma frequency is Drude's, unscreened. All electrons are taken to have one mean free path λ, which isn't calculated. Correlations that make electrons heavier are left out.", "These are the figures of the magnetic order that is given, and can change much with that order.", "The remaining notes are on the crystal's structure and ground state.", "r²SCAN puts the magnetic metals Cr, Fe and Co too low in energy beside many of their compounds, so one that has been made can seem unstable, most of all where that element is among its competing phases.", "r²SCAN can give a metal moments that are too large, or that the real one lacks, and can choose the wrong order."], "caution": "The crystal's structure or ground state is in some doubt; see the notes after the results.", "values": {"plasma_frequency_eV": 1.02, "rms_fermi_velocity_1e5_m_per_s": 1.36, "resistivity_times_mean_free_path_1e-16_ohm_m2": 69.3, "lowest_plasma_frequency_eV": 0.72, "highest_plasma_frequency_eV": 1.13, "resistivity_times_mean_free_path_along_best_axis_1e-16_ohm_m2": 57.2, "resistivity_times_mean_free_path_along_worst_axis_1e-16_ohm_m2": 120}, "structure": {"cell": {"a": 5.199, "c": 21.851}, "sites": [["Y", "3a", 0, 0, 0], ["Y", "6c", 0, 0, 0.1429], ["Fe", "3b", 0, 0, 0.5], ["Fe", "18h", 0.1643, 0.8357, 0.4019], ["B", "6c", 0, 0, 0.3317]], "relaxed_in": "r²SCAN", "starting_structure": "a calculated one from the Alexandria database"}, "ground_state": {"method": "r²SCAN", "program": "dft", "energy_above_hull_meV_per_atom": 52, "magnetic_order": "antiferromagnetic", "kind_of_order_is_decided_in_this_method": false}, "notes_on_the_results": {"notes": ["The plasma frequency is 1.13 eV in the ab plane and 0.72 along c, with a root mean square of 1.02. On their own k-mesh, these sums have 0.30 states per eV and atom at the Fermi level.", "The resistivity times λ is 57.2 × 10⁻¹⁶ Ω m² in the ab plane and 120 along c, with a harmonic mean of 69.3.", "The remaining notes are on the crystal's structure and ground state.", "The magnetic order is undecided, since the lowest states are too close to rank with confidence."]}, "run_times": {"this_property": ["r²SCAN single point with band energies, 7 runs (24 atoms, 392 k-points, spin-polarised): from 51 s (bands at 80 k-points) to 1.9 min (bands at 198 k-points) on 16 vCPUs (AMD EPYC), summing to 9.7 min.", "BoltzTraP2, band interpolation and Boltzmann transport, 3 runs (24 atoms): from 4 s (22 bands, 80 irreducible k-points) to 5 s (20 bands, 42 irreducible k-points) on 4 vCPUs (AMD EPYC), summing to 13 s.", "Together these used 2.6 vCPU-hours."]}}